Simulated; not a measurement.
{"formula": "Rb4GaBr5", "space_group": "I4", "property": "band gap", "method": {"name": "HSE06, without phonons or spin–orbit coupling, but for the values that name the coupling", "program": "dft"}, "notes": ["Coordinates of k are in the reciprocal axes of the conventional cell."], "values": {"band_gap_eV": 4.38, "gap_type": "indirect, but nearly direct", "valence_top_at": "zone-boundary point k = (0.5, 0.5, 0.5)", "conduction_bottom_at": "zone-boundary point k = (0.5, 0, 0.5)", "least_direct_gap_eV": 4.4, "least_direct_gap_at": "zone-boundary point k = (0.5, 0, 0.5)", "band_gap_with_spin_orbit_eV": 4.36}, "structure": {"cell": {"a": 10.597, "c": 6.799}, "sites": [["Rb", "8c", 0.0966, 0.2971, 0], ["Ga", "2a", 0, 0, 0.5104], ["Br", "2a", 0, 0, 0.1099], ["Br", "8c", 0.0952, 0.2894, 0.5003]], "relaxed_in": "r²SCAN+rVV10", "starting_structure": "a calculated one from the Alexandria database"}, "ground_state": {"method": "r²SCAN+rVV10", "program": "dft", "energy_above_hull_meV_per_atom": 63, "band_gap_eV": 3.84, "magnetic_order": "none"}, "notes_on_the_results": {"notes": ["At their nearest, the two edges' k-points lie 0.30 Å⁻¹ apart.", "The gap with spin–orbit coupling is HSE06's, less the 0.02 eV that the coupling takes from the gap in r²SCAN on this structure."], "on_the_method": {"known_error": "In our tests on ten ionic halides to which it gave 4 to 6 eV, HSE06 was 1.1 to 2.6 eV narrower than the measured band gap."}}, "run_times": {"this_property": ["HSE06 single point with band energies (10 atoms, 3×3×3 k-mesh, bands at 4 k-points): 25 s on 16 vCPUs (Intel Xeon).", "r²SCAN single point, 2 runs (10 atoms): 9 s (32 k-points) and 15 s (96 k-points) on 4 vCPUs (Intel Xeon).", "r²SCAN single point with band energies, 2 runs (10 atoms, 32 k-points): 29 s (bands at 43 k-points) and 30 s (bands at 37 k-points) on 4 vCPUs (Intel Xeon).", "r²SCAN+SOC single point with band energies (10 atoms, 32 k-points, with a search for the band edges over many further k-points): 19 s on 16 vCPUs (AMD EPYC).", "Together these used 17 vCPU-minutes.", "Of these, the runs added for a study of the band edges with spin–orbit coupling (methods run: r²SCAN, r²SCAN+SOC) used 11 vCPU-minutes.", "A calculation may also rest on runs that weren't added for it."]}}